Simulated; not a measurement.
{"material": "amorphous SiO₂/largely crystalline HfO₂ with an oxide layer of 75% La and 25% Zr", "family": "dipole layers between amorphous silica and largely crystalline hafnia", "design": {"dopant": "La", "codopant": "Zr", "share": 25}, "added_cations_1e14_per_cm2": {"La": 5.44, "Zr": 1.81}, "method": "Learned potentials made this structure. NEP89 quenched the two films, and PET-MAD relaxed them, and then, with every mass set to 25 u, melted the middle of the stack at 5000 K, held it at 3200 K for 4.5 ps, cooled it to 1400 K in 9 ps and then to 100 K, and relaxed it. r²SCAN in our DFT code at 500 eV (PAW, Γ point, dipole correction) then relaxed it for up to 12 steps, towards 0.12 eV/Å. Atoms tagged 0 stayed where the potentials put them, and those tagged 2 moved as one body. The undoped stacks' and crystalline oxides' values were calculated beforehand in our DFT code, with the same PAW files. A threshold shift is the vacuum step of a blank, which is the same stack with a layer of HfO₂, less this stack's.", "check_against_measurements": {"summary": "This method missed its check against measured shifts twice. At first, against the stack with no layer, only three of La, Al, Y, Mg and Sc had the right sign, where four were asked. The blank was brought in after that, and Ti, Ta, Sr and three lanthanides were tried, the last with Y standing in for them in the melt. Differences between layers were then 0.32 V off (root mean square), where 0.25 was allowed and predicting no change gives 0.44. Against the blank, ten of the 11 shifts were too negative, and two of the three measured as positive weren't reproduced. The most negative shift was about twice the largest reported for it, and for the four new elements with negative measured shifts, differences were no better than predicting none. So the check supports a large change's direction, and not its size. Most measured doses are unknown, and two values are inferred from abstracts. The other elements, and the gap, thickness and energy, are unchecked.", "properties": {"threshold shift": {"bar": "missed, with differences between layers 0.32 V off, where 0.25 was allowed and predicting no change gives 0.44, and two of three measured positive shifts not reproduced", "least_change_taken_as_resolved": "0.75 V"}}}, "limits": "There is no silicon channel, gate metal or fixed charge, and the layer was put at the interface by hand. The potentials have no explicit long-range electrostatics. PET-MAD's energies favour large dipoles more than r²SCAN's do, so it probably exaggerates differences between layers. The slab's free faces can set its gap. The melt's height is fixed by an assumed volume for each oxide, which the added thickness mostly repeats.", "zero_of_the_shifts": "The blank only adds HfO₂ to HfO₂, which should shift nothing, yet its vacuum step lies 0.26 ± 0.05 V from that of the stack with no layer, for an unknown cause. So the zero of these shifts is unsure by about that much, and those from the blank were mostly more negative than the measured ones.", "cells": 128, "threshold_shift_V": {"mean": -0.582, "standard_error": 0.071}, "added_thickness_angstrom": {"mean": 2.854, "standard_error": 0.02}, "slab_gap_r2SCAN_plus_HSE06_opening_eV": {"mean": 4.974, "standard_error": 0.049}, "energy_per_cation_from_crystalline_oxide_eV": {"mean": -0.374, "standard_error": 0.029}, "single_cells_shifts_V": [0.98, -0.24, -0.66, 0.22, -1.19, 0.29, -0.07, 0.48, -1.34, -0.87, -0.22, -0.94, 1.31, -2.14, 0.28, -0.75, -0.91, -0.56, -0.25, 0.38, -0.15, -0.5, 0.36, -0.89, -2.08, 0.34, -1.44, -0.1, -1.35, -0.21, -0.4, -1.88, -0.92, -0.51, 0.81, -1.08, -1.34, -1.84, -1.01, -0.84, 0.34, -0.51, -1.35, -0.81, -0.99, 0.98, 0.09, 1.04, 0.37, -0.76, -0.22, -0.39, -0.61, 0.46, 0.13, -0.32, -0.89, -0.11, -1.35, 0.1, 0.02, -0.28, -2.02, -0.62, -1.6, -0.98, 0.26, -1.33, -0.82, -0.38, -0.62, 1.13, 0.52, -0.21, -0.2, -2.03, -0.15, -1.4, -0.76, -0.31, -1.21, -0.31, -1.07, -0.51, -0.73, -0.63, -0.24, 0.38, -1.78, -1.65, -1.23, -0.75, 0.25, -0.81, -1.01, -0.62, -0.74, -1.62, -1.99, -1.4, -0.46, -0.26, -0.9, -0.23, -0.49, -1.48, -1.2, -1.51, 2.15, -1.36, -1.62, -0.93, -1.79, -0.81, -0.42, -0.59, -0.34, 0.82, -2.29, 0.2, -0.62, -0.88, -0.86, -0.45, -1.63, 0.05, -0.49, -0.58], "report": "Means over 128 cells, each ± its standard error. Of its oxygens, 45% also bind Si and 55% Hf. Its depths have a standard deviation of 2.0 Å.\nZr: effective coordination number 5.2, with Zr–O bonds of 2.08 Å. Of its oxygens, 30% also bind Si and 58% Hf. Its depths have a standard deviation of 2.0 Å.\nAgainst the stack with no layer, Si–O–Si bridges change by −2.5 ± 0.2 a cell, and oxygens on just one Si by +5.1 ± 0.4. Against the blank, whose HfO₂ itself opens about two bridges, they change by −0.5 ± 0.2 and +1.0 ± 0.4.\nThickness added to the stack with no layer: +2.85 ± 0.02 Å. The melt was held 2.92 Å taller, by an assumed 40.3 Å³ for each added cation with its oxygen, so this thickness mostly repeats an input.\nGap of the whole slab: 4.97 ± 0.05 eV, against 5.09 in the blank. It is r²SCAN's mean of 3.96 eV, plus the 1.01 eV that HSE06 adds in 4 of the cells.\nIn r²SCAN the highest filled state lies 94% on O, with 32% in the two unmelted outer layers. In r²SCAN the lowest empty state lies 42% on O, 32% on Hf, 15% on La, 5% on Zr, 5% on Si, with 45% in the two unmelted outer layers. A state's shares are as our DFT code divides it among the atoms, and another division would give other shares.\nEnergy to take in a cation from La₂O₃ (space group 164, relaxed in r²SCAN in VASP) and ZrO₂ (space group 14, relaxed in r²SCAN in VASP): −0.37 ± 0.03 eV. It includes what the fast quench leaves in the glass.\nr²SCAN's root mean square force on the melted atoms was 0.19 eV/Å before it relaxed them. The largest force left in a cell has a median of 0.11 eV/Å, and is at most 2.83.", "run_times": ["melt and quench of 2 cells with the learned potential PET-MAD, 64 runs (165 atoms): 2,070 to 5,464 s each on 4 vCPUs (AMD EPYC, Intel Xeon).", "r²SCAN relaxation in our DFT code, 128 runs (165 atoms): 116 to 907 s each on 16 vCPUs (AMD EPYC, Intel Xeon).", "HSE06 single point in our DFT code, 4 runs (165 atoms): 551 to 879 s each on 16 vCPUs (AMD EPYC, Intel Xeon)."]}